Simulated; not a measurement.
{"material": "amorphous SiO₂/largely crystalline HfO₂ with an oxide layer of 75% Nb and 25% Sc", "family": "dipole layers between amorphous silica and largely crystalline hafnia", "design": {"dopant": "Sc", "codopant": "Nb", "share": 75}, "added_cations_1e14_per_cm2": {"Nb": 5.44, "Sc": 1.81}, "method": "Learned potentials made this structure. NEP89 quenched the two films, and PET-MAD relaxed them, and then, with every mass set to 25 u, melted the middle of the stack at 5000 K, held it at 3200 K for 4.5 ps, cooled it to 1400 K in 9 ps and then to 100 K, and relaxed it. r²SCAN at 500 eV (PAW, Γ point, dipole correction) then relaxed it for up to 12 steps, towards 0.12 eV/Å. Atoms tagged 0 stayed where the potentials put them, and those tagged 2 moved as one body. The undoped stacks' and crystalline oxides' values were calculated beforehand in the DFT code, with the same PAW files. A threshold shift is the vacuum step of a blank, which is the same stack with a layer of HfO₂, less this stack's.", "check_against_measurements": "This method missed its check: for six elements, differences between mean shifts were 0.32 V off, where 0.25 was allowed and predicting no change gives 0.44. That supports a large change's direction, and not its size. The other quantities are unchecked. No measured shift was compared for Nb. Measured with Sc alone, in other stacks: −0.05 V for a whole film of its oxide, with fixed charge taken out (Adachi et al., ECS Transactions 11(4), 157, 2007).", "limits": "There is no silicon channel, gate metal or fixed charge, and the layer was put at the interface by hand. The potentials have no explicit long-range electrostatics. PET-MAD's energies favour large dipoles more than r²SCAN's do, so it probably exaggerates differences between layers. The slab's free faces can set its gap. The melt's height is fixed by an assumed volume for each oxide, which the added thickness mostly repeats.", "note": "This is one small glass. Its step scatters from glass to glass by 0.6 to 1.2 V, depending on the layer, so only the mean of many is a prediction. A state's shares are as the DFT code divides it among the atoms, and another division would give other shares.", "zero_of_the_shifts": "The blank only adds HfO₂ to HfO₂, which should shift nothing, yet its vacuum step lies 0.26 ± 0.05 V from that of the stack with no layer, for an unknown cause. So the zero of these shifts is unsure by about that much, and those from the blank were mostly more negative than the measured ones. This layer's mean shift is negative from the blank and positive from the stack with no layer, so the calculation doesn't show which way it moves a threshold.", "threshold_shift_of_all_cells_V": {"mean": -0.205, "standard_error": 0.066, "cells": 126, "mean_from_the_stack_with_no_layer": 0.056}, "r2SCAN": {"vacuum_step_hafnia_less_silica_eV": -1.285, "slab_gap_eV": 3.178, "highest_filled_state_shares": {"O": 0.96, "Si": 0.0, "Hf": 0.03, "Nb": 0.0, "Sc": 0.0}, "lowest_empty_state_shares": {"O": 0.31, "Si": 0.0, "Hf": 0.03, "Nb": 0.65, "Sc": 0.0}, "threshold_shift_V": -0.621, "largest_force_left_eV_per_angstrom": 0.094, "dopants": {"Nb": {"effective_coordination_number": 4.83, "oxygen_bond_angstrom": 1.919, "share_of_its_oxygens_on_Si": 0.22, "share_of_its_oxygens_on_Hf": 0.63}, "Sc": {"effective_coordination_number": 5.1, "oxygen_bond_angstrom": 2.069, "share_of_its_oxygens_on_Si": 0.27, "share_of_its_oxygens_on_Hf": 0.64}}, "Si_O_Si_bridges": 41, "oxygens_on_one_Si": 14, "O_O_bonds": 0}, "structure_from_the_learned_potentials": {"cell_angstrom": [10.5, 10.5, 30.0], "elements": "O O O O O Si O Si O O O O Si O Si O Si O Si O O O O Si O Si Si Si O Si O O O Si O Si Si O Si Si O O Si O O Si O Si O O O O O O O Si Si O O O O Si O O O O O O Si O O Si O Hf O O O O Hf Hf O O Hf O O Hf O O Hf O Hf O O O O O Hf O Hf O O O O O O O Hf O O O Hf Hf Hf O O Hf O Hf Hf O O O Hf Hf Hf O O O O O O Hf Hf Hf O O Hf O O O O O O Hf O O Nb O Nb O O Nb O Nb O O Nb O O O O O O Nb O Sc O O Sc O", "tags": "00010111010101100110000000010110111000000010110111001100010111111011110112222121121122112121222212112222122121122112121222111122211211121111121211111111111111111111111111", "positions_angstrom": [[1.98, 3.914, 8.148], [7.871, 2.614, 8.266], [5.545, 5.747, 6.77], [5.267, 8.152, 10.606], [4.013, 0.08, 6.19], [5.071, 0.937, 19.946], [3.757, 6.036, 9.906], [3.781, 7.471, 10.726], [9.98, 6.447, 5.388], [3.877, 4.857, 14.899], [4.756, 4.007, 8.538], [8.426, 4.047, 10.332], [0.583, 4.335, 8.878], [7.16, 9.786, 9.86], [2.331, 0.832, 12.61], [0.914, 9.46, 9.128], [7.845, 2.907, 6.651], [3.754, 1.61, 12.657], [2.29, 10.104, 9.659], [8.814, 4.104, 6.13], [8.344, 1.584, 5.816], [6.611, 7.559, 8.447], [1.002, 4.284, 5.734], [5.262, 9.753, 6.806], [1.362, 9.98, 6.614], [8.335, 0.04, 6.338], [10.143, 5.045, 6.229], [2.187, 8.838, 14.684], [5.351, 8.254, 6.183], [7.036, 5.949, 11.77], [10.022, 8.039, 18.417], [2.798, 0.661, 8.442], [6.317, 3.969, 15.313], [7.156, 0.498, 10.94], [2.398, 10.057, 13.638], [9.176, 7.733, 6.027], [5.084, 4.227, 6.968], [10.095, 8.07, 7.324], [2.203, 3.553, 6.56], [0.196, 9.522, 7.679], [6.27, 3.27, 6.4], [4.989, 9.603, 8.393], [5.03, 2.321, 11.938], [9.394, 0.018, 7.593], [8.45, 1.426, 10.562], [4.784, 4.762, 9.994], [2.123, 1.965, 6.255], [9.496, 4.994, 11.095], [9.463, 0.57, 17.817], [8.591, 6.318, 11.336], [6.756, 10.362, 6.677], [8.835, 9.25, 5.409], [0.423, 5.13, 10.301], [2.316, 4.268, 20.324], [10.26, 2.956, 9.05], [2.582, 0.539, 6.842], [6.294, 7.138, 6.9], [2.098, 0.419, 11.056], [7.734, 7.048, 6.219], [6.353, 7.162, 12.562], [8.569, 3.296, 14.583], [7.098, 3.596, 13.905], [7.173, 4.839, 12.919], [2.972, 8.685, 10.032], [6.154, 2.542, 13.104], [10.331, 5.324, 7.831], [4.466, 3.642, 11.155], [9.785, 4.163, 12.438], [8.76, 2.67, 9.576], [6.178, 5.438, 10.499], [3.7, 4.014, 6.152], [6.019, 8.775, 9.341], [5.99, 8.64, 15.238], [1.947, 7.373, 23.084], [5.444, 0.69, 24.612], [0.196, 1.004, 22.785], [5.443, 3.497, 24.55], [3.518, 3.536, 17.508], [8.947, 2.123, 23.079], [6.871, 8.743, 13.491], [3.396, 7.765, 14.996], [1.944, 0.69, 24.607], [2.322, 2.416, 18.878], [5.734, 1.119, 18.486], [5.448, 8.75, 24.558], [5.447, 7.374, 23.088], [1.63, 4.536, 13.48], [8.701, 8.114, 13.666], [3.697, 10.039, 24.183], [8.659, 4.855, 20.262], [0.198, 10.041, 24.181], [2.233, 7.468, 21.05], [3.696, 1.005, 22.792], [8.947, 5.938, 24.609], [5.442, 5.937, 24.611], [7.2, 8.782, 22.606], [3.825, 8.495, 20.032], [0.196, 6.257, 22.789], [0.568, 9.725, 17.682], [0.933, 2.172, 20.426], [1.945, 5.937, 24.605], [3.696, 6.257, 22.789], [1.943, 3.497, 24.544], [7.196, 6.258, 22.796], [9.991, 9.08, 16.008], [3.69, 3.527, 22.594], [0.194, 4.786, 24.174], [5.528, 4.636, 20.447], [0.196, 8.777, 22.603], [6.306, 4.278, 17.753], [9.772, 1.134, 19.748], [3.692, 4.787, 24.175], [5.445, 2.123, 23.082], [7.981, 10.419, 19.871], [2.109, 8.627, 18.738], [7.198, 10.04, 24.187], [5.321, 7.431, 20.987], [1.945, 2.122, 23.076], [7.138, 8.715, 20.47], [1.949, 8.748, 24.553], [8.945, 3.499, 24.548], [0.191, 3.528, 22.591], [0.186, 4.191, 20.492], [3.824, 5.463, 20.68], [0.409, 8.036, 20.289], [8.9, 7.688, 20.905], [7.194, 3.531, 22.596], [7.196, 1.008, 22.798], [8.948, 8.749, 24.561], [7.087, 7.459, 18.845], [5.746, 2.018, 20.932], [7.194, 4.788, 24.18], [7.165, 3.536, 20.345], [3.174, 7.627, 17.208], [8.891, 2.401, 21.042], [8.951, 0.691, 24.609], [7.823, 3.552, 16.767], [0.322, 10.008, 19.932], [1.478, 1.029, 17.872], [0.297, 6.054, 19.757], [5.337, 9.901, 20.447], [3.705, 8.781, 22.602], [9.16, 4.978, 17.436], [8.947, 7.376, 23.089], [8.078, 2.553, 18.653], [0.576, 3.674, 18.46], [4.731, 4.53, 16.498], [3.487, 1.098, 19.84], [7.477, 0.693, 17.802], [3.34, 7.116, 12.217], [2.043, 9.268, 16.257], [0.517, 4.768, 16.867], [7.343, 1.642, 16.256], [6.408, 7.832, 16.931], [1.031, 7.785, 14.188], [1.905, 6.005, 16.919], [9.674, 7.543, 15.113], [1.092, 1.796, 13.134], [3.672, 6.619, 19.093], [7.292, 9.477, 17.239], [10.239, 5.719, 15.257], [0.615, 3.272, 15.751], [5.771, 1.37, 10.836], [0.308, 3.407, 13.813], [4.719, 8.673, 18.018], [2.778, 6.188, 13.816], [7.986, 7.056, 16.221], [4.934, 6.425, 16.785], [8.859, 6.428, 18.921], [7.181, 10.357, 12.418]]}, "structure_after_r2SCAN": {"cell_angstrom": [10.5, 10.5, 30.0], "elements": "O O O O O Si O Si O O O O Si O Si O Si O Si O O O O Si O Si Si Si O Si O O O Si O Si Si O Si Si O O Si O O Si O Si O O O O O O O Si Si O O O O Si O O O O O O Si O O Si O Hf O O O O Hf Hf O O Hf O O Hf O O Hf O Hf O O O O O Hf O Hf O O O O O O O Hf O O O Hf Hf Hf O O Hf O Hf Hf O O O Hf Hf Hf O O O O O O Hf Hf Hf O O Hf O O O O O O Hf O O Nb O Nb O O Nb O Nb O O Nb O O O O O O Nb O Sc O O Sc O", "tags": "00010111010101100110000000010110111000000010110111001100010111111011110112222121121122112121222212112222122121122112121222111122211211121111121211111111111111111111111111", "positions_angstrom": [[1.98, 3.914, 8.148], [7.871, 2.614, 8.266], [5.545, 5.747, 6.77], [5.279, 8.187, 10.61], [4.013, 0.08, 6.19], [5.674, 1.17, 19.937], [3.818, 6.064, 9.894], [3.808, 7.49, 10.732], [9.98, 6.447, 5.388], [4.299, 5.051, 14.892], [4.756, 4.007, 8.538], [8.552, 3.968, 10.51], [0.583, 4.335, 8.878], [7.187, 9.775, 9.842], [2.475, 0.918, 12.584], [0.914, 9.46, 9.128], [7.845, 2.907, 6.651], [3.898, 1.688, 12.625], [2.292, 10.112, 9.667], [8.814, 4.104, 6.13], [8.344, 1.584, 5.816], [6.611, 7.559, 8.447], [1.002, 4.284, 5.734], [5.262, 9.753, 6.806], [1.362, 9.98, 6.614], [8.335, 0.04, 6.338], [10.143, 5.045, 6.229], [2.536, 8.953, 14.682], [5.351, 8.254, 6.183], [7.161, 6.011, 11.675], [10.564, 8.258, 18.392], [2.798, 0.661, 8.442], [6.673, 4.08, 15.271], [7.239, 0.491, 10.91], [2.628, 10.158, 13.613], [9.176, 7.733, 6.027], [5.084, 4.227, 6.968], [10.095, 8.07, 7.324], [2.203, 3.553, 6.56], [0.196, 9.522, 7.679], [6.27, 3.27, 6.4], [4.989, 9.603, 8.393], [5.183, 2.388, 11.928], [9.394, 0.018, 7.593], [8.541, 1.375, 10.508], [4.857, 4.805, 9.974], [2.123, 1.965, 6.255], [9.624, 5.044, 11.115], [9.985, 0.801, 17.687], [8.695, 6.366, 11.192], [6.756, 10.362, 6.677], [8.835, 9.25, 5.409], [0.51, 5.155, 10.262], [2.95, 4.546, 20.276], [10.26, 2.956, 9.05], [2.582, 0.539, 6.842], [6.294, 7.138, 6.9], [2.168, 0.471, 11.05], [7.734, 7.048, 6.219], [6.56, 7.259, 12.487], [8.841, 3.394, 14.416], [7.325, 3.676, 13.824], [7.336, 4.921, 12.84], [2.964, 8.692, 10.059], [6.327, 2.622, 13.081], [10.331, 5.324, 7.831], [4.607, 3.704, 11.161], [10.127, 4.476, 12.516], [8.779, 2.67, 9.584], [6.273, 5.487, 10.426], [3.7, 4.014, 6.152], [6.028, 8.781, 9.336], [6.385, 8.742, 15.238], [2.583, 7.639, 23.07], [6.081, 0.956, 24.598], [0.833, 1.27, 22.772], [6.08, 3.763, 24.536], [3.988, 3.732, 17.506], [9.584, 2.389, 23.065], [7.201, 8.764, 13.466], [3.77, 7.908, 14.982], [2.581, 0.956, 24.593], [2.927, 2.658, 18.959], [6.282, 1.37, 18.464], [6.084, 9.016, 24.544], [6.084, 7.64, 23.074], [1.943, 4.519, 13.72], [9.046, 8.171, 13.632], [4.334, 10.305, 24.169], [9.27, 5.1, 20.312], [0.835, 10.307, 24.168], [2.84, 7.758, 21.045], [4.332, 1.271, 22.778], [9.583, 6.204, 24.595], [6.078, 6.203, 24.598], [7.837, 9.048, 22.593], [4.402, 8.732, 20.001], [0.833, 6.523, 22.776], [1.005, 9.916, 17.64], [1.632, 2.437, 20.54], [2.581, 6.203, 24.591], [4.332, 6.523, 22.775], [2.579, 3.763, 24.53], [7.832, 6.524, 22.782], [10.393, 9.241, 15.968], [4.326, 3.793, 22.58], [0.83, 5.052, 24.16], [6.182, 4.852, 20.376], [0.832, 9.043, 22.59], [6.803, 4.55, 17.639], [10.507, 1.511, 19.562], [4.329, 5.053, 24.162], [6.082, 2.389, 23.069], [8.542, 10.697, 19.755], [2.624, 8.87, 18.742], [7.834, 10.306, 24.174], [5.874, 7.646, 20.968], [2.582, 2.388, 23.062], [7.768, 9.03, 20.452], [2.586, 9.014, 24.539], [9.582, 3.765, 24.534], [0.828, 3.794, 22.577], [0.814, 4.468, 20.523], [4.506, 5.709, 20.67], [1.02, 8.304, 20.273], [9.503, 7.954, 20.889], [7.831, 3.797, 22.583], [7.833, 1.274, 22.784], [9.584, 9.015, 24.547], [7.643, 7.76, 18.856], [6.364, 2.24, 20.924], [7.831, 5.054, 24.167], [7.826, 3.73, 20.338], [3.605, 7.78, 17.206], [9.57, 2.626, 20.986], [9.588, 0.957, 24.595], [8.299, 3.785, 16.677], [0.746, 10.252, 19.905], [1.875, 1.279, 18.1], [0.883, 6.32, 19.754], [5.942, 10.126, 20.415], [4.342, 9.047, 22.588], [9.638, 5.205, 17.527], [9.584, 7.642, 23.075], [8.623, 2.823, 18.585], [1.036, 3.805, 18.536], [5.181, 4.735, 16.471], [4.084, 1.303, 19.851], [8.018, 0.904, 17.771], [3.419, 7.114, 12.227], [2.462, 9.445, 16.245], [0.912, 4.914, 16.901], [7.833, 1.886, 16.243], [6.833, 8.064, 16.969], [1.394, 7.865, 14.253], [2.333, 6.165, 16.908], [10.009, 7.686, 15.135], [1.247, 1.879, 13.132], [4.216, 6.846, 19.082], [7.745, 9.714, 17.142], [10.632, 5.865, 15.32], [0.657, 3.369, 15.837], [5.887, 1.408, 10.83], [0.508, 3.497, 13.858], [5.204, 8.886, 17.972], [3.022, 6.27, 13.916], [8.414, 7.197, 16.257], [5.369, 6.633, 16.77], [9.4, 6.682, 18.991], [7.335, 10.392, 12.4]]}, "run_times": ["melt and quench of 2 cells with the learned potential PET-MAD, 64 runs (170 atoms): 2,147 to 6,907 s each on 4 vCPUs (AMD EPYC, Intel Xeon).", "r²SCAN relaxation, 126 runs (170 atoms): 148 to 974 s each on 16 vCPUs (AMD EPYC, Intel Xeon).", "HSE06 single point, 4 runs (170 atoms): 543 to 800 s each on 16 vCPUs (AMD EPYC, Intel Xeon)."]}